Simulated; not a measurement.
{"subject": "Segregation of Ti in place of Al to the Σ3 (111)[1-10] symmetric tilt boundary of IrAl (CsCl type)", "series": ["Guests in place of Al at the Σ3 (111)[1-10] symmetric tilt boundary of IrAl (CsCl type), in which the guest changes", "Ti in place of Al at the grain boundaries of IrAl (CsCl type), in which the boundary changes"], "method": "Plane-wave PAW r²SCAN, at a cutoff of 570 eV, with no spin–orbit coupling, zero-point energy or entropy. The periodic cell has 128 sites and one guest for every 0.62 nm² of the boundary, 8.5 Å from its images. Its size is fixed, and its second boundary, whose atoms are held, is 14.5 Å away. The learned potential PET-MAD proposed forms at the boundary from 20 starts. r²SCAN relaxed 2 of those forms, mostly the likeliest to be lowest. The perfect crystal, in a cell of 128 sites, was searched likewise. Throughout, the perfect crystal included, the guest replaces one Al atom. It may prefer another sort of site, which isn't compared here. A guest beside a vacancy wasn't tried, and a large one may lie lower there. Relaxations ran to 0.015 eV/Å, looser than the program's default, on 6 k-points with a Gaussian smearing of 0.25 eV. Each energy is a single point on 32 k-points, at a smearing of 0.15 eV, with a search for lower electronic states, extrapolated to no smearing. In those the program solves a few k-points and interpolates to the rest, which isn't its default, and the search's trials take a coarser mesh. The other cells' meshes are about as dense. The other methods are such single points on r²SCAN's lowest structures, scaled to their own volume of IrAl: PBEsol (330 eV, lengths × 0.9984) and RPBE (330 eV, lengths × 1.0128). Neighbours are an element's atoms up to 1.25 times as far as its nearest. A segregation energy is a form's energy less that of the guest's lowest form in the perfect crystal, so a negative one means that the boundary binds it. Whether the guest would dissolve or precipitate isn't tested.", "known_errors": "In our tests on 6 cases in conducting compounds, twice the area moved the lowest segregation energy by 0.03 eV on average (3% of the mean size, and at most 0.05 eV), and the change in the work of separation by 0.02 eV on average (2% of the mean size, and at most 0.03 eV). Harder searches on other potentials found a form over 0.05 eV lower, in the bulk or at the boundary, in 1 of 20 random cases, and on the faces in 1 of 20. The wider cells were of NiAl, RuAl and TiN, the searches were in those, ZrN and TaN, and neither had a silicide or an antisite. Perfect IrAl is barely stable against vacancies, and in r²SCAN slightly unstable. ", "lab_check": "Too few measurements could be compared to pass or fail our segregation energies in conducting compounds. Against the only one, a loosely measured free energy in NiAl, r²SCAN bound the guest too strongly, by 438% of the measured size.", "clean_boundary": {"method": "r²SCAN", "crystal": "CsCl type", "sigma": 3, "disorientation_deg": 60.0, "energy_J_m2": 1.556, "excess_volume_A": 0.63, "work_of_separation_J_m2": 3.53, "roomiest_hole_radius_A": 2.11, "roomiest_hole_radius_in_the_bulk_A": 1.67, "repeat_in_coincidence_cells": 1, "found_by": "A search of 949 trials on interatomic potentials, ranked by the learned PET-MAD, varied the grains' slide, the boundary's number of atoms and its repeat, at the crystal's composition. r²SCAN relaxed the lowest candidates, and this is the lowest of those that ended soundly, or the simplest that ties with it."}, "in_the_perfect_crystal": [{"form": "in place of Al", "r²SCAN": {"site_without_the_guest": {"neighbours": "8 Ir at a mean 2.59 Å and 6 Al at a mean 2.99 Å", "Voronoi_volume_A3": 13.4}, "guest_to_neighbours_A": {"Ir": [2.61, 2.61, 2.61, 2.61, 2.61, 2.61, 2.61, 2.61], "Al": [3.0, 3.0, 3.0, 3.0, 3.0, 3.0]}, "guest_Voronoi_volume_A3": 13.6, "largest_move_of_the_host_A": 0.02, "guest_Bader_charge_e": 1.6}}], "at_the_boundary": [{"form": "in place of Al, on the plane (the roomiest site)", "such_places_per_nm2": 6.44, "r²SCAN": {"site_without_the_guest": {"neighbours": "8 Ir at a mean 2.81 Å and 6 Al at a mean 3.13 Å", "Voronoi_volume_A3": 17.4}, "guest_to_neighbours_A": {"Ir": [2.76, 2.76, 2.76, 2.76, 2.76, 2.76, 2.96, 2.96], "Al": [3.13, 3.13, 3.13, 3.13, 3.13, 3.13]}, "guest_Voronoi_volume_A3": 17.4, "largest_move_of_the_host_A": 0.03, "guest_Bader_charge_e": 1.63, "segregation_energy_eV": -0.95}}, {"form": "in place of Al, 2.0 Å from the plane (the tightest site)", "such_places_per_nm2": 12.88, "r²SCAN": {"site_without_the_guest": {"neighbours": "7 Ir at a mean 2.61 Å and 6 Al at a mean 3.09 Å", "Voronoi_volume_A3": 15.2}, "guest_to_neighbours_A": {"Ir": [2.53, 2.54, 2.54, 2.68, 2.68, 2.68, 2.74], "Al": [3.08, 3.08, 3.08, 3.13, 3.13, 3.13]}, "guest_Voronoi_volume_A3": 15.5, "largest_move_of_the_host_A": 0.07, "guest_Bader_charge_e": 1.61, "segregation_energy_eV": -0.53}}], "lowest_form": {"segregation_energy_eV": {"r²SCAN": -0.95, "PBEsol": -0.85, "RPBE": -0.84}, "agreement": "The methods agree on the sign. In r²SCAN, PBEsol and RPBE the boundary binds the guest. They span 0.11 eV, or 12% of the largest."}, "cohesion": {"method": "The cell is parted at the weakest cut that was found for the clean boundary (others may be as weak) by 13 Å of vacuum, with a dipole correction, and relaxed. The change in the work of separation is the guest's energy on the faces less that in its lowest form at the boundary (Rice and Wang's measure), so a positive one strengthens it and a negative one embrittles it. This is ideal brittle parting, with no plasticity, and it matters only as far as the guest gathers there. r²SCAN relaxed 4 of the potential's forms on the faces.", "lab_check": "Too few measurements could be compared to pass or fail our changes to cohesion in conducting compounds. r²SCAN had the right sign for 0 of 2 guests that mechanical tests find to strengthen NiAl's boundaries, or for 2 of 2 with the guest left where the cut finds it. No other compound was checked.", "doubts": ["Some of these results are doubtful; see the notes after them."], "with_the_guest_in_its_lowest_form_on_or_just_under_either_face": {"form": "in place of Al, 1.4 Å beneath the outermost plane of a face that ends in Al", "r²SCAN": {"site_without_the_guest": {"neighbours": "7 Ir at a mean 2.64 Å and 6 Al at a mean 2.97 Å", "Voronoi_volume_A3": 15.3}, "guest_to_neighbours_A": {"Ir": [2.52, 2.52, 2.52, 2.74, 2.74, 2.74, 2.87], "Al": [2.85, 2.85, 2.85, 3.14, 3.14, 3.14]}, "guest_Voronoi_volume_A3": 15.9, "largest_move_of_the_host_A": 0.05, "guest_Bader_charge_e": 1.58, "change_in_work_function_eV": -0.09, "segregation_energy_eV": -0.79}, "change_in_work_of_separation_eV_per_guest": {"r²SCAN": 0.16, "PBEsol": 0.15, "RPBE": 0.16}, "at_this_coverage": {"r²SCAN": {"J_m2": 0.04, "percent_of_the_clean_work": 1.2}}, "agreement": "The methods agree on the sign. In r²SCAN, PBEsol and RPBE it raises the work of separation of the boundary. They span 0.01 eV, or 6% of the largest."}, "with_the_guest_left_where_that_cut_finds_it": {"form": "in place of Al, in the outermost plane of a face that ends in Al", "r²SCAN": {"site_without_the_guest": {"neighbours": "4 Ir at a mean 2.59 Å and 3 Al at a mean 2.85 Å"}, "guest_to_neighbours_A": {"Ir": [2.58, 2.58, 2.58, 2.58], "Al": [2.9, 2.9, 2.9]}, "largest_move_of_the_host_A": 0.07, "guest_Bader_charge_e": 1.51, "change_in_work_function_eV": -0.57, "segregation_energy_eV": -0.18}, "change_in_work_of_separation_eV_per_guest": {"r²SCAN": 0.77, "PBEsol": 0.79, "RPBE": 0.71}, "at_this_coverage": {"r²SCAN": {"J_m2": 0.2, "percent_of_the_clean_work": 5.6}}, "agreement": "The methods agree on the sign. In r²SCAN, PBEsol and RPBE it raises the work of this parting, which isn't the easiest. They span 0.08 eV, or 10% of the largest."}, "notes_on_the_results": {"doubts": ["So its faces are metastable, and the value of a guest that disturbs them is unsure by up to about 0.3 eV."]}}, "structure": {"about": "The lowest form at the boundary, relaxed in r²SCAN, in Å, from the guest outwards. The boundary is normal to z.", "cell": [[8.467, 0.0, 0.0], [4.234, 7.333, 0.0], [0.0, 0.0, 28.918]], "atoms": "Ti 0.00 0.00 0.00; Ir 2.11 1.22 -1.29; Ir -2.11 1.22 1.29; Ir 2.12 1.22 1.29; Ir 0.00 -2.44 -1.29; Ir -2.12 1.22 -1.29; Ir 0.00 -2.44 1.29; Ir 0.00 0.00 -2.95; Ir 0.00 0.00 2.96; Al 2.12 -1.22 -1.96; Al 0.00 2.44 1.96; Al -2.11 -1.22 1.96; Al 0.00 2.44 -1.96; Al -2.12 -1.22 -1.96; Al 2.12 -1.22 1.96; Al 2.14 3.66 0.00; Al 4.24 0.02 0.00; Al 2.11 1.22 -3.79; Al -2.11 1.22 3.79; Al 2.12 1.22 3.79; Al 0.00 -2.44 -3.79; Al -2.12 1.22 -3.79; Al 0.00 -2.44 3.79; Ir -4.23 -2.45 1.28; Ir -4.23 -2.44 -1.28; Ir 4.23 0.00 -2.97; Ir -2.12 3.66 2.97; Ir 2.12 3.67 -2.97; Ir 2.12 3.66 2.97; Ir -4.23 0.00 2.97; Ir 2.11 -1.22 -4.66; Ir 0.00 2.44 4.66; Ir 0.00 2.44 -4.66; Ir -2.11 -1.22 4.66; Ir 2.12 -1.22 4.66; Ir -2.12 -1.22 -4.66; Al 4.23 2.44 -1.98; Al 4.23 2.44 1.98; Al 0.00 0.00 -5.49; Al 0.00 0.00 5.49; Al -4.23 -2.45 3.78; Al -4.24 -2.44 -3.78; Ir 4.23 2.44 -4.66; Ir 4.23 2.44 4.66; Ir 2.11 1.22 -6.38; Ir 2.12 1.22 6.38; Ir -2.12 1.22 6.38; Ir 0.00 -2.45 -6.38; Ir -2.12 1.22 -6.38; Ir 0.00 -2.45 6.38; Al 4.23 0.00 -5.49; Al 2.11 3.67 -5.49; Al -2.12 3.66 5.49; Al 2.12 3.66 5.49; Al -4.23 0.00 5.49; Al 6.34 3.66 0.00; Al 2.11 -1.22 -7.23; Al 0.00 2.44 7.23; Al 0.00 2.44 -7.23; Al 2.12 -1.22 7.23; Al -2.12 -1.22 7.23; Al -2.12 -1.22 -7.23; Ir 6.35 3.67 -2.97; Ir -4.23 -2.45 6.38; Ir -4.24 -2.45 -6.38; Ir 0.00 0.00 -8.08; Ir 0.00 0.00 8.08; Al 4.23 2.44 -7.23; Al 4.23 2.44 7.23; Ir 4.23 0.00 -8.08; Ir 2.11 3.66 -8.08; Ir 2.11 3.66 8.08; Ir -2.12 3.66 8.08; Ir -4.24 0.00 8.08; Al 6.35 3.67 -5.49; Al 2.11 1.22 -8.97; Al 2.11 1.22 8.97; Al -2.12 1.22 8.97; Al 0.00 -2.45 -8.97; Al -2.12 1.22 -8.97; Al 0.00 -2.45 8.97; Ir 2.11 -1.22 -9.80; Ir 0.00 2.44 -9.80; Ir 0.00 2.44 9.80; Ir 2.11 -1.23 9.80; Ir -2.12 -1.23 9.80; Ir -2.12 -1.22 -9.80; Al -4.24 -2.45 8.97; Al -4.24 -2.45 -8.97; Al 0.00 0.00 -10.68; Al 0.00 0.00 10.68; Ir 6.35 3.66 -8.08; Ir 4.23 2.44 -9.80; Ir 4.23 2.44 9.80; Al 2.11 3.66 -10.67; Al 4.23 0.00 -10.67; Al 2.11 3.66 10.68; Al 4.23 0.00 10.68; Ir 2.11 1.22 -11.49; Ir 2.11 1.22 11.49; Ir -2.12 1.22 -11.49; Ir 0.00 -2.45 -11.49; Ir -2.12 1.22 11.49; Ir 0.00 -2.45 11.49; Ir -4.24 -2.45 -11.49; Ir -4.24 -2.45 11.49; Al 0.00 2.44 12.50; Al 2.11 -1.23 12.50; Al 0.00 2.44 -12.50; Al 2.11 -1.23 -12.50; Al -2.12 -1.23 12.50; Al -2.12 -1.23 -12.50; Al 6.35 3.66 -10.67; Al 6.35 3.66 10.68; Ir 0.00 0.00 -13.17; Ir 0.00 0.00 13.17; Al 4.23 2.44 12.50; Al 4.23 2.44 -12.50; Ir 2.11 3.66 -13.17; Ir 4.23 0.00 -13.17; Ir 2.11 3.66 13.17; Ir 4.23 0.00 13.17; Al 2.11 1.22 -14.46; Al -2.12 1.22 -14.46; Al 0.00 -2.45 -14.46; Ir 6.35 3.66 -13.17; Ir 6.35 3.66 13.17; Al -4.24 -2.45 -14.46"}, "run_times": ["relaxations with the learned potential PET-MAD, which propose the guest's sites, 3 runs (128 atoms): 35 to 71 s each on 16 vCPUs (AMD EPYC, Intel Xeon).", "r²SCAN relaxation, 6 runs (128 atoms): 139 to 700 s each on 8 vCPUs (AMD EPYC, Intel Xeon).", "r²SCAN single point, with a search for lower electronic states, in the DFT code, 2 runs (128 atoms): 34 to 38 s each on one H200.", "r²SCAN single point, with a search for lower electronic states, in the DFT code, 3 runs (128 atoms): 241 to 1,896 s each on 16 vCPUs (AMD EPYC, Intel Xeon).", "PBEsol stresses of the perfect crystal, for its lattice, in the DFT code (2 atoms): 8 s on 16 vCPUs (AMD EPYC).", "PBEsol single point, with a search for lower electronic states, in the DFT code (128 atoms): 207 s on 16 vCPUs (Intel Xeon).", "PBEsol single point, with a search for lower electronic states, in the DFT code, 2 runs (128 atoms): 16 to 23 s each on one H200.", "RPBE stresses of the perfect crystal, for its lattice, in the DFT code (2 atoms): 8 s on 16 vCPUs (AMD EPYC).", "RPBE single point, with a search for lower electronic states, in the DFT code (128 atoms): 150 s on 16 vCPUs (AMD EPYC).", "RPBE single point, with a search for lower electronic states, in the DFT code, 2 runs (128 atoms): 22 to 29 s each on one H200.", "PBEsol single point, with a search for lower electronic states, in the DFT code, 4 runs (128 atoms): 19 to 25 s each on one H100.", "RPBE single point, with a search for lower electronic states, in the DFT code, 4 runs (128 atoms): 17 to 25 s each on one H100.", "r²SCAN relaxation, 6 runs (128 atoms): 13 to 27 s each on one H100.", "r²SCAN single point, with a search for lower electronic states, in the DFT code, 4 runs (128 atoms): 57 to 60 s each on one H100."]}